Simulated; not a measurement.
{"formula": "MnNi4Al3", "space_group": "R-3m", "property": "relaxed structure and formation energy", "method": {"name": "r²SCAN", "program": "dft", "known_error": "On magnetic metals in our tests, it missed measured formation enthalpies by 0.08 eV per atom and volumes by 2% on average. Its competing phases and elements may have used one too. Put on one zero, their energies agreed within 0.13 meV per atom in nine of ten, but about one magnetic run in fifty ended in another state."}, "notes": ["A learned potential took the relaxation's first steps, and DFT finished it. No distortion of lower symmetry was looked for, except any that an order of spins or orbitals brings, so the crystal may be unstable against one.", "The hull is built from a list of measured and predicted phases of these elements, in the same method. Most of those were relaxed by a learned potential and then loosely by DFT, which in a few left the potential's cell as it was.", "In our tests the cohesive energies of 22 transition metals missed by 0.4 eV per atom on average, and a compound carries its elements' errors in proportion.", "The states at the Fermi level are averaged over about 0.1 eV.", "A label such as Ni1 counts that element's sites, in the structure's order.", "The formation energy is relative to antiferromagnetic δ-Mn (lower in r²SCAN than its usual form), ferromagnetic fcc Ni and fcc Al.", "Our list of phases has no other structure of this formula, so none was compared.", "r²SCAN can give a metal moments that are too large, or that the real one lacks, and can choose the wrong order."], "caution": "Some of these results are doubtful; see the notes after them.", "structure": {"cell": {"a": 4.056, "c": 19.971}, "sites": [["Mn", "3a", 0, 0, 0], ["Ni", "6c", 0, 0, 0.1266], ["Ni", "6c", 0, 0, 0.3759], ["Al", "3b", 0, 0, 0.5], ["Al", "6c", 0, 0, 0.251]], "relaxed_in": "r²SCAN", "before_relaxation": {"source": "a calculated one from the Alexandria database", "space_group": "R-3m", "cell": {"a": 4.086, "c": 20.109}, "sites": [["Mn", "3a", 0, 0, 0], ["Ni", "6c", 0, 0, 0.1265], ["Ni", "6c", 0, 0, 0.3759], ["Al", "3b", 0, 0, 0.5], ["Al", "6c", 0, 0, 0.2517]]}}, "values": {"formation_energy_eV_per_atom": -0.58, "energy_above_hull_meV_per_atom": 10, "cohesive_energy_eV_per_atom": 4.66, "band_gap_eV": 0.0, "states_at_fermi_level_per_eV_per_atom": 0.55, "unenhanced_sommerfeld_coefficient_mJ_per_K2_per_mol_of_atoms": 1.3, "density_g_per_cm3": 6.49, "volume_Å3_per_atom": 11.85, "magnetic_order": "antiferromagnetic", "kind_of_order_is_decided_in_this_method": false, "net_moment_μB_per_formula_unit": 0.0, "dimensions_of_bonding": 3, "is_polar": false, "nearest_neighbours_Å": {"Ni–Al": 2.47, "Mn–Ni": 2.49}, "neighbours": {"Mn": "8 Ni (6 at 2.49 and 2 at 2.53 Å) and 6 Al at 2.86 Å", "Ni1": "7 Al (3 at 2.47, 1 at 2.48 and 3 at 2.50 Å), 1 Mn at 2.53 Å and 6 Ni (3 at 2.84 and 3 at 2.88 Å)", "Ni2": "5 Al (3 at 2.47, 1 at 2.48 and 1 at 2.49 Å), 3 Mn at 2.49 Å and 6 Ni (3 at 2.88 and 3 at 2.89 Å)", "Al1": "8 Ni (6 at 2.47 and 2 at 2.48 Å) and 6 Al at 2.88 Å", "Al2": "8 Ni at 2.47 to 2.50 Å, 3 Mn at 2.86 Å and 3 Al at 2.88 Å"}, "lowest_mixture_of_other_formulas": [{"formula": "NiAl", "space_group": "Pm-3m", "share_of_atoms": 0.5, "formation_energy_eV_per_atom": -0.676, "structure_is_from": "the Materials Project"}, {"formula": "Ni2MnAl", "space_group": "I4/mmm", "share_of_atoms": 0.5, "formation_energy_eV_per_atom": -0.505, "structure_is_by_analogy": true}], "energy_above_that_mixture_meV_per_atom": 10}, "notes_on_the_results": {"notes": ["The relaxed crystal is itself among the listed phases, one from Alexandria.", "The magnetic order is undecided, since the lowest states are too close to rank with confidence."]}, "run_times": {"relaxation_and_ground_state": ["The learned potential PET-OMat, first guess at the structure, which DFT may not use (8 atoms): 6 s on 4 vCPUs (AMD EPYC).", "r²SCAN single point, 12 runs (spin-polarised): from 5 s (8 atoms, 108 k-points) to 95 s (32 atoms, 400 k-points) on 4 vCPUs, summing to 5.5 min.", "r²SCAN single point, 2 runs (32 atoms, 128 k-points, spin-polarised, light settings): 3 to 4 s each on one H100 GPU.", "r²SCAN single point, 2 runs (32 atoms, spin-polarised, light settings): 12 s (196 k-points) and 97 s (400 k-points) on 16 vCPUs (AMD EPYC).", "r²SCAN relaxation (8 atoms, 500 k-points, spin-polarised, 5 steps): 7 s on 16 vCPUs (AMD EPYC).", "r²SCAN single point (8 atoms, 500 k-points, spin-polarised, light settings): 27 s on 4 vCPUs (Intel Xeon 6975P-C).", "r²SCAN single point with band energies (16 atoms, 800 k-points, bands at 111 k-points, spin-polarised): 35 s on 16 vCPUs (Intel Xeon).", "Together these used 65 vCPU-minutes and 7 s of an H100."]}}